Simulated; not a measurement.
{"formula": "BaCoN3", "space_group": "C2/m", "property": "lattice thermal conductivity", "of": {"temperature_K": 600}, "method": {"name": "the phonons' Boltzmann equation with three-phonon, four-phonon and isotope scattering but none by spins, and wave-like tunnelling between branches, on forces from r²SCAN", "program": "The DFT code, phono3py 4.13 and FourPhonon 1.3, with our own scripts for the force constants", "known_error": "In our tests near 300 K, some in PBEsol, crystals that were too anharmonic for this method or had imaginary modes came out at 0.3 to 4 times the measured value."}, "notes": ["The crystal is taken as perfectly ordered, and any mixing of its elements on one kind of site, as in a solid solution, would usually lower the conductivity, and greatly if their masses differ widely.", "Wavevectors q are in the reciprocal axes of the conventional cell.", "The remaining notes are on the crystal's structure and ground state.", "r²SCAN can choose the wrong magnetic order, or give one to a crystal that really has none."], "caution": "Some of these results are doubtful; see the notes after them.", "values": {"conductivity_W_per_m_K": null}, "structure": {"cell": {"a": 11.486, "b": 4.349, "c": 7.682, "beta": 100.87}, "sites": [["Ba", "4i", 0.1762, 0, 0.2788], ["Co", "4i", 0.4651, 0, 0.3585], ["N", "4i", 0.3541, 0, 0.993], ["N", "4i", 0.3803, 0, 0.533], ["N", "4i", 0.4032, 0, 0.1402]], "relaxed_in": "r²SCAN", "starting_structure": "a calculated one from the Open Quantum Materials Database"}, "ground_state": {"method": "r²SCAN", "program": "dft", "energy_above_hull_meV_per_atom": 0, "magnetic_order": "antiferromagnetic"}, "notes_on_the_results": {"notes": ["The conductivity isn't settled, since the calculation gives its phonons a mean width of 23.4% of their frequencies, counting none as over 100%, which is too wide for the method, whose limit is 8%. That width may be the method's error, since the crystal has stiff bonds, with phonons up to 1909 cm⁻¹, and where such bonds swing, as in a molecular ion, this method can overstate four-phonon scattering. Without four-phonon scattering, whose calculated rates are unsure once they are so high, the mean width would be 5.2%. The fitted force constants give no imaginary phonon.", "The solution itself came to 0.87 W/(m K), as a mean over directions. That and the figures below may be far off, and count as no values. In our tests, crystals that were too anharmonic mostly came out at 0.4 to 0.9 times their measured conductivities, but CuI at 4 times. The force constants were fitted to the forces in 68 randomly displaced supercells, with Born charges found by perturbation theory with PBEsol+U, on the crystal as relaxed in that, with a U of 3.32 eV on Co.", "By direction, the solution came to 1.01 W/(m K) along a, 0.42 along b and 1.09 along c, and its principal values are 0.42, 0.86 and 1.33. The lowest lies along b.", "The forces are those of the antiferromagnetic state that was calculated, at 0 K. Its spins then have less symmetry than the crystal, so the fit averages the force constants over their domains, and misses the harmonic forces by 1.4%. Heat that the spins carry is left out, and so is their scattering of phonons. That scattering would lower the lattice's part, above all where the spins are disordered. In our test at 300 K, MnF₂, MnO and MnTe, and NiO and Fe₂O₃ with a U, came out at 0.7 to 1.4 times their measured conductivities, but Cr₂O₃ at 3.4 times.", "The heat capacity is 1.97 MJ/(m³ K). In displacements as large as classical thermal motion's, the cubic forces are 25% of the harmonic ones. The strongest bonds set that figure, which says little of a loosely held atom. Over all the modes, most of which carry little heat, the phonons' widths are on average 23.4% of their frequencies, and would be 5.2% without four-phonon scattering. Four-phonon collisions make 42% of the scattering of those that carry the heat.", "Half of the heat is carried by phonons below 33 cm⁻¹, and nine tenths below 88, in a spectrum that reaches 1909 and whose widest gap runs from 748 to 1796. Half is carried by free paths of over 7.3 nm, in modes that hold 0.61% of the heat capacity. Half is carried by phonons that are faster than 2.1 km/s, and half by those that live longer than 3.0 ps. These medians follow whichever modes still carry the heat, so more scattering can raise them. Those figures are of the mean over directions. In the worst one, half of the heat is carried by modes that hold 0.44% of the heat capacity, and the carriers' velocities have a median component that way of 1.3 km/s, and their lifetimes a median of 2.9 ps. In the best, those are 0.42%, 2.0 km/s and 2.6 ps.", "By frequency, in steps of 20 cm⁻¹ from zero, the shares of the heat are 18, 42, 21, 6, 5 and 3%, with 4% above 120. By branch, counted from the lowest at each wavevector, the first 6 carry 22, 30, 31, 5, 2 and 2%, and the other 24 together 7%.", "These are the 8 modes with the largest shares of the heat on this mesh of 910 wavevectors, each with its number of equivalent wavevectors, its frequency, speed and lifetime, and their joint share: branch 3 at q = (1/5, 0, 0), ×2, 25 cm⁻¹, 4.2 km/s, 25 ps, 8.0%; branch 3 at q = (1/5, 1/13, 0), ×4, 29 cm⁻¹, 3.6 km/s, 9.3 ps, 3.8%; branch 2 at q = (0, 1/13, 0), ×2, 7 cm⁻¹, 1.3 km/s, 79 ps, 2.3%; branch 3 at q = (1/5, 0, −1/7), ×2, 32 cm⁻¹, 3.9 km/s, 7.3 ps, 2.0%; branch 3 at q = (0, 1/13, 0), ×2, 19 cm⁻¹, 3.2 km/s, 9.9 ps, 1.9%; branch 2 at q = (1/5, 0, 0), ×2, 12 cm⁻¹, 2.8 km/s, 13 ps, 1.8%; branch 1 at q = (1/5, 1/13, 0), ×4, 13 cm⁻¹, 2.4 km/s, 9.9 ps, 1.8%; branch 2 at q = (1/5, 1/13, 0), ×4, 16 cm⁻¹, 1.9 km/s, 12 ps, 1.4%. The modes nearest Γ also stand for the longer waves that the mesh misses, so their shares, and those of the lowest frequencies, depend on the mesh. The four-phonon rates are sampled at random, so the lifetime and share of a mode that is scattered mostly that way can be far off.", "It would be 65% higher without four-phonon scattering, the same with one isotope of each element, and the same by relaxation times, which treat every collision as resisting the flow. Tunnelling between modes gives 45% of it, or 0.39 W/(m K), which is left out of the shares of the heat above. Our own correction for the longest sound waves, which phono3py's mesh samples poorly, gives 8% of the conductivity. In grains of 100 nm, whose walls scatter every phonon, it is 0.80 W/(m K), or 92% as much. That includes 0.39 W/(m K) of tunnelling, which was calculated again with the walls' scattering added to the modes' widths. Of the heat in those grains, tunnelling aside, half is carried below 37 cm⁻¹ and nine tenths below 92, and the lowest three branches carry 81%. With tunnelling, the conductivity within such a grain is 0.88 W/(m K) along a, 0.37 along b and 1.05 along c. Tunnelling isn't calculated again for the mean values without four-phonon scattering and with one isotope of each element, but is held at 0.39 W/(m K).", "By the fitted force constants, the lowest optical mode at Γ is 78 cm⁻¹, moving the atoms mostly along b, with 93% of its kinetic energy on Ba; and the lowest mode of the waves that double the cell, at q = (0, 0, 1/2), is 32 cm⁻¹, moving the atoms mostly along a, with 64% of its kinetic energy on Ba and 26% on Co. Under 40 cm⁻¹ the fit can be off by tens of cm⁻¹, and can hide a weak instability. A mode can be low because its atoms are heavy, so these shares needn't show which atom is held most loosely.", "At 600 K its phonons are strongly damped. Heat then also shifts their frequencies, which is left out, and can change the value by a third or more. The widths and the four-phonon share may be too high, and the conductivity too low, since the crystal has stiff bonds, with phonons up to 1909 cm⁻¹, and where such bonds swing, as in a molecular ion, this method can overstate four-phonon scattering.", "A separate calculation of its harmonic spectrum, by frozen waves, found no imaginary mode at its own wavevectors.", "The remaining notes are on the crystal's structure and ground state.", "Without a U, the gap in r²SCAN of a compound with moments on an open d shell can be several times too narrow."]}, "run_times": {"this_property": ["Drawing of randomly displaced supercells: 2 s on 4 vCPUs (AMD EPYC).", "r²SCAN single point, 74 runs (spin-polarised): from 19 s (60 atoms, 6 k-points) to 2.0 min (100 atoms, 9 k-points) on 16 vCPUs (AMD EPYC), summing to 64 min.", "PBEsol+U single point, 4 runs (20 atoms, spin-polarised): from 13 s (18 k-points, light settings) to 20 s (32 k-points) on 4 vCPUs (AMD EPYC), summing to 65 s.", "PBEsol+U single point, 2 runs (20 atoms, spin-polarised): 18 s (120 k-points) and 23 s (128 k-points) on 16 vCPUs (AMD EPYC).", "PBEsol+U search for the lowest filling of the orbitals, 2 runs (20 atoms, 12 k-points, spin-polarised, light settings): 21 to 40 s each on 4 vCPUs (AMD EPYC).", "PBEsol+U relaxation (20 atoms, 60 k-points, spin-polarised, 8 steps): 23 s on 16 vCPUs (AMD EPYC).", "PBEsol+U single point with band energies, 3 runs (20 atoms, 120 k-points, spin-polarised): from 28 s (bands at 30 k-points) to 42 s (bands at 196 k-points) on 16 vCPUs (AMD EPYC), summing to 99 s.", "PBEsol+U DFPT permittivity and Born charges with their ground state (20 atoms, 60 k-points, further k-points of its own for the field's response, spin-polarised): 2.7 min on 16 vCPUs (AMD EPYC).", "phono3py and FourPhonon, phonon Boltzmann transport with three-phonon scattering and randomly sampled four-phonon processes, after a fit of force constants to given forces (10 atoms, 910 three-phonon q-points): 4.8 min on 16 vCPUs (AMD EPYC).", "Together these used 20 vCPU-hours."]}}